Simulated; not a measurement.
{"material": "amorphous SiO₂/largely crystalline HfO₂ with an oxide layer of Ca, at 3.6×10¹⁴ cations/cm²", "family": "thinner and thicker dipole layers between amorphous silica and largely crystalline hafnia", "design": {"dopant": "Ca", "codopant": null, "share": 50, "cations": 4}, "added_cations_1e14_per_cm2": {"Ca": 3.63}, "method": "Learned potentials made this structure. NEP89 quenched the two films, and PET-MAD relaxed them, and then, with every mass set to 25 u, melted the middle of the stack at 5000 K, held it at 3200 K for 4.5 ps, cooled it to 1400 K in 9 ps and then to 100 K, and relaxed it. r²SCAN at 500 eV (PAW, Γ point, dipole correction) then relaxed it for up to 12 steps, towards 0.12 eV/Å. Atoms tagged 0 stayed where the potentials put them, and those tagged 2 moved as one body. The undoped stacks' and crystalline oxides' values were calculated beforehand in the DFT code, with the same PAW files. A threshold shift is the vacuum step of a blank, which is the same stack with a layer of HfO₂, less this stack's. The blank's layer has as many cations as this one. What HSE06 adds to the blank is taken from a blank with eight. No cell was tested for whether bonds still join the silica to the hafnia.", "check_against_measurements": "At this dose the method failed its check. With La, Al and Y, mean shifts from the blank were 0.165 V off, where predicting no shift gives 0.166, though the three came out in the measured order. From the stack with no layer, which wasn't the check's zero, they were 0.05 V off. The measured values were interpolated or scaled from other doses, and the other elements and quantities are unchecked at this one. No measured shift was compared for Ca.", "limits": "There is no silicon channel, gate metal or fixed charge, and the layer was put at the interface by hand. The potentials have no explicit long-range electrostatics. PET-MAD's energies favour large dipoles more than r²SCAN's do, so it probably exaggerates differences between layers. The slab's free faces can set its gap. The melt's height is fixed by an assumed volume for each oxide, which the added thickness mostly repeats.", "note": "This is one small glass. Its step scatters from glass to glass by 0.6 to 1.2 V, depending on the layer, so only the mean of many is a prediction. A state's shares are as the DFT code divides it among the atoms, and another division would give other shares.", "zero_of_the_shifts": "The blank only adds HfO₂ to HfO₂, which should shift nothing, yet its vacuum step lies 0.21 ± 0.05 V from that of the stack with no layer, for an unknown cause. So the zero of these shifts is unsure by about that much, and those from the blank were mostly more negative than the measured ones.", "threshold_shift_of_all_cells_V": {"mean": -0.455, "standard_error": 0.08, "cells": 128, "mean_from_the_stack_with_no_layer": -0.241}, "r2SCAN": {"vacuum_step_hafnia_less_silica_eV": -0.24, "slab_gap_eV": 4.386, "highest_filled_state_shares": {"O": 0.95, "Si": 0.0, "Hf": 0.04, "Ca": 0.0}, "lowest_empty_state_shares": {"O": 0.6, "Si": 0.14, "Hf": 0.22, "Ca": 0.04}, "threshold_shift_V": -0.679, "largest_force_left_eV_per_angstrom": 0.096, "dopants": {"Ca": {"effective_coordination_number": 3.99, "oxygen_bond_angstrom": 2.309, "share_of_its_oxygens_on_Si": 0.59, "share_of_its_oxygens_on_Hf": 0.65}}, "Si_O_Si_bridges": 42, "oxygens_on_one_Si": 12, "O_O_bonds": 0}, "structure_from_the_learned_potentials": {"cell_angstrom": [10.5, 10.5, 28.0], "elements": "O Si O Si O O O O O O Si O Si O O O O Si O Si O O O Si O O Si O O O O Si Si Si O O Si O Si O O O O O O O Si Si Si O Si O Si Si O Si O O O O Si O Si Si O O O O O O Si O O Hf O O Hf Hf Hf Hf O Hf O O Hf O Hf Hf Hf Hf O Hf O O O Hf O O Hf Hf O O O O O O O O O O O Hf Hf O O O O O Hf O Hf Hf O Hf Hf O O O Hf O O O O O O O Hf O O O O O O O Ca O Ca Ca O Ca O O", "tags": "01110011101001001010010001100110000011100011000111010000011110111111101121121222211212222111122112211222212212121121222121121112222112111112121111111111", "positions_angstrom": [[3.092, 1.121, 7.79], [0.087, 10.412, 15.112], [5.394, 5.783, 9.923], [8.172, 8.304, 10.727], [2.183, 6.984, 5.999], [3.866, 6.94, 8.04], [1.223, 1.924, 9.984], [9.535, 8.297, 9.831], [2.544, 0.583, 12.014], [9.058, 6.115, 8.708], [3.556, 10.413, 10.867], [5.565, 9.463, 7.632], [1.804, 0.98, 8.756], [0.415, 6.454, 10.837], [3.583, 2.873, 5.976], [0.832, 9.074, 6.638], [7.9, 3.43, 14.095], [8.568, 6.41, 7.198], [2.418, 10.238, 9.642], [7.041, 9.083, 8.194], [3.903, 4.361, 8.273], [0.421, 8.799, 15.191], [1.005, 6.893, 8.311], [4.42, 4.039, 6.759], [9.868, 6.897, 6.309], [4.154, 8.727, 13.906], [5.298, 9.468, 14.843], [9.535, 0.22, 5.63], [8.294, 2.97, 8.259], [1.223, 1.019, 15.096], [4.823, 0.842, 10.787], [8.001, 0.454, 6.162], [0.483, 0.132, 6.364], [3.167, 1.306, 6.185], [6.786, 10.088, 5.424], [8.024, 4.979, 6.575], [3.94, 7.906, 12.54], [10.462, 0.127, 11.423], [0.328, 3.867, 12.815], [7.524, 7.674, 7.44], [7.779, 2.079, 5.984], [0.487, 0.898, 7.811], [7.104, 9.109, 9.801], [1.605, 4.663, 12.235], [7.997, 10.326, 7.692], [5.934, 3.531, 6.966], [3.774, 6.914, 6.395], [8.084, 4.565, 12.964], [1.172, 1.23, 11.517], [3.95, 8.884, 11.261], [7.532, 3.424, 6.908], [5.141, 6.811, 12.339], [3.947, 5.738, 9.146], [5.308, 9.598, 6.035], [4.627, 8.132, 5.684], [0.841, 7.464, 6.787], [4.285, 0.281, 5.618], [6.727, 4.686, 12.034], [8.497, 9.02, 12.153], [9.421, 0.018, 13.943], [9.107, 0.06, 12.35], [4.343, 5.45, 5.931], [10.297, 6.897, 9.422], [6.142, 6.049, 11.326], [0.238, 4.139, 14.377], [8.106, 1.118, 11.719], [0.613, 2.318, 12.523], [2.83, 5.795, 10.256], [9.968, 0.206, 16.603], [1.712, 0.873, 5.553], [1.846, 6.05, 11.488], [7.519, 6.892, 11.103], [3.706, 3.115, 20.569], [6.441, 8.256, 17.202], [7.761, 6.542, 16.856], [8.907, 8.361, 22.523], [1.324, 8.272, 17.015], [10.204, 3.11, 22.152], [2.292, 8.363, 21.051], [4.956, 3.111, 22.153], [6.427, 10.111, 20.761], [9.16, 4.502, 15.501], [6.553, 8.426, 15.026], [8.956, 6.61, 20.566], [8.944, 10.226, 18.378], [8.906, 1.363, 22.523], [10.204, 6.61, 22.151], [10.205, 10.11, 22.152], [7.541, 1.361, 21.048], [1.28, 4.804, 17.361], [2.494, 8.265, 18.867], [3.997, 3.0, 18.406], [4.987, 1.213, 18.269], [8.956, 10.109, 20.566], [3.658, 8.364, 22.527], [6.343, 4.902, 17.411], [2.202, 10.076, 17.1], [3.657, 4.867, 22.527], [2.291, 4.864, 21.052], [3.855, 6.612, 18.478], [10.242, 6.024, 16.519], [0.848, 4.861, 22.574], [3.657, 1.364, 22.526], [8.907, 4.862, 22.524], [1.179, 6.613, 20.763], [10.352, 1.414, 18.677], [8.957, 3.111, 20.565], [6.1, 8.36, 22.571], [10.43, 3.248, 16.808], [6.429, 3.11, 20.763], [5.242, 3.376, 16.805], [4.955, 10.11, 22.153], [1.235, 1.47, 17.164], [7.807, 8.265, 18.9], [6.1, 1.36, 22.574], [10.338, 4.88, 18.795], [1.178, 3.111, 20.764], [1.178, 10.113, 20.763], [7.542, 4.861, 21.048], [7.924, 3.534, 16.824], [2.291, 1.362, 21.052], [9.121, 6.567, 18.41], [10.226, 8.338, 18.16], [7.541, 8.361, 21.048], [3.836, 10.088, 18.386], [2.536, 4.913, 18.934], [7.833, 1.445, 18.862], [3.706, 10.112, 20.568], [4.955, 6.61, 22.152], [6.427, 6.61, 20.761], [3.707, 6.614, 20.567], [8.468, 5.838, 13.938], [5.726, 0.434, 14.333], [0.849, 8.361, 22.575], [5.205, 6.522, 16.938], [2.553, 1.361, 18.896], [9.137, 3.077, 18.501], [5.023, 4.841, 18.892], [7.773, 4.898, 18.946], [0.849, 1.36, 22.576], [5.037, 8.399, 18.692], [6.1, 4.86, 22.574], [4.819, 9.556, 16.43], [2.374, 6.545, 16.921], [6.446, 1.457, 16.506], [7.519, 9.975, 17.024], [8.665, 7.961, 14.522], [6.042, 1.609, 12.456], [2.471, 3.137, 17.02], [8.995, 1.496, 9.508], [2.502, 7.122, 12.508], [9.416, 4.245, 12.052]]}, "structure_after_r2SCAN": {"cell_angstrom": [10.5, 10.5, 28.0], "elements": "O Si O Si O O O O O O Si O Si O O O O Si O Si O O O Si O O Si O O O O Si Si Si O O Si O Si O O O O O O O Si Si Si O Si O Si Si O Si O O O O Si O Si Si O O O O O O Si O O Hf O O Hf Hf Hf Hf O Hf O O Hf O Hf Hf Hf Hf O Hf O O O Hf O O Hf Hf O O O O O O O O O O O Hf Hf O O O O O Hf O Hf Hf O Hf Hf O O O Hf O O O O O O O Hf O O O O O O O Ca O Ca Ca O Ca O O", "tags": "01110011101001001010010001100110000011100011000111010000011110111111101121121222211212222111122112211222212212121121222121121112222112111112121111111111", "positions_angstrom": [[3.092, 1.121, 7.79], [-0.354, 10.418, 15.099], [5.392, 5.852, 9.875], [8.138, 8.262, 10.736], [2.183, 6.984, 5.999], [3.866, 6.94, 8.04], [1.212, 1.885, 10.007], [9.53, 8.264, 9.881], [2.325, 0.364, 12.013], [9.058, 6.115, 8.708], [3.412, 10.324, 10.868], [5.565, 9.463, 7.632], [1.804, 0.98, 8.756], [0.402, 6.36, 10.804], [3.583, 2.873, 5.976], [0.832, 9.074, 6.638], [7.674, 3.227, 13.904], [8.568, 6.41, 7.198], [2.352, 10.178, 9.58], [7.041, 9.083, 8.194], [3.903, 4.361, 8.273], [-0.054, 8.798, 15.173], [1.005, 6.893, 8.311], [4.42, 4.039, 6.759], [9.868, 6.897, 6.309], [3.939, 8.744, 13.816], [4.992, 9.496, 14.829], [9.535, 0.22, 5.63], [8.294, 2.97, 8.259], [0.812, 0.998, 15.131], [4.611, 0.841, 10.848], [8.001, 0.454, 6.162], [0.483, 0.132, 6.364], [3.167, 1.306, 6.185], [6.786, 10.088, 5.424], [8.024, 4.979, 6.575], [3.855, 7.854, 12.489], [10.232, 0.185, 11.37], [0.206, 3.812, 12.846], [7.524, 7.674, 7.44], [7.779, 2.079, 5.984], [0.487, 0.898, 7.811], [7.079, 9.057, 9.791], [1.502, 4.606, 12.293], [7.997, 10.326, 7.692], [5.934, 3.531, 6.966], [3.774, 6.914, 6.395], [7.918, 4.433, 12.852], [1.038, 1.165, 11.525], [3.861, 8.79, 11.177], [7.532, 3.424, 6.908], [5.11, 6.805, 12.33], [3.947, 5.738, 9.146], [5.308, 9.598, 6.035], [4.627, 8.132, 5.684], [0.841, 7.464, 6.787], [4.285, 0.281, 5.618], [6.597, 4.608, 11.899], [8.359, 9.018, 12.142], [9.082, 0.181, 13.889], [8.864, 0.082, 12.301], [4.343, 5.45, 5.931], [10.294, 6.885, 9.424], [6.101, 6.05, 11.301], [0.001, 4.061, 14.402], [7.864, 1.096, 11.599], [0.547, 2.275, 12.54], [2.831, 5.668, 10.27], [9.489, 0.188, 16.578], [1.712, 0.873, 5.553], [1.81, 5.942, 11.48], [7.509, 6.835, 11.102], [3.158, 3.106, 20.543], [5.935, 8.266, 17.221], [7.22, 6.595, 16.852], [8.359, 8.352, 22.497], [0.832, 8.292, 17.019], [9.655, 3.101, 22.125], [1.744, 8.354, 21.024], [4.407, 3.102, 22.127], [5.879, 10.102, 20.735], [8.774, 4.263, 15.421], [6.204, 8.424, 15.071], [8.408, 6.601, 20.539], [8.451, 10.216, 18.369], [8.358, 1.354, 22.497], [9.655, 6.601, 22.125], [9.657, 10.101, 22.126], [6.992, 1.352, 21.022], [0.761, 4.794, 17.306], [1.949, 8.249, 18.848], [3.467, 3.021, 18.39], [4.46, 1.23, 18.283], [8.407, 10.101, 20.54], [3.11, 8.355, 22.5], [5.814, 4.91, 17.366], [1.736, 10.063, 17.096], [3.109, 4.858, 22.501], [1.743, 4.855, 21.026], [3.322, 6.608, 18.456], [9.636, 5.917, 16.416], [0.3, 4.852, 22.547], [3.109, 1.355, 22.5], [8.359, 4.853, 22.498], [0.63, 6.604, 20.736], [9.826, 1.391, 18.671], [8.409, 3.102, 20.539], [5.552, 8.351, 22.545], [9.93, 3.167, 16.798], [5.881, 3.101, 20.736], [4.725, 3.374, 16.787], [4.407, 10.101, 22.126], [0.743, 1.456, 17.164], [7.277, 8.244, 18.895], [5.551, 1.352, 22.548], [9.818, 4.866, 18.741], [0.63, 3.102, 20.738], [0.63, 10.104, 20.737], [6.994, 4.852, 21.022], [7.416, 3.534, 16.754], [1.742, 1.353, 21.026], [8.576, 6.53, 18.392], [9.682, 8.295, 18.082], [6.992, 8.352, 21.022], [3.341, 10.1, 18.386], [2.005, 4.903, 18.892], [7.302, 1.454, 18.822], [3.158, 10.103, 20.542], [4.406, 6.601, 22.125], [5.879, 6.601, 20.735], [3.159, 6.605, 20.541], [8.151, 5.667, 13.898], [5.446, 0.456, 14.34], [0.301, 8.352, 22.549], [4.667, 6.531, 16.918], [2.028, 1.368, 18.872], [8.599, 3.049, 18.483], [4.504, 4.85, 18.859], [7.237, 4.875, 18.901], [0.301, 1.351, 22.549], [4.491, 8.401, 18.676], [5.551, 4.851, 22.547], [4.392, 9.601, 16.377], [1.822, 6.542, 16.891], [5.932, 1.434, 16.55], [7.022, 9.985, 17.062], [8.305, 7.668, 14.837], [5.866, 1.636, 12.487], [1.958, 3.144, 16.992], [8.963, 1.526, 9.557], [2.453, 7.025, 12.484], [9.313, 4.176, 12.019]]}, "run_times": ["melt and quench of 2 cells with the learned potential PET-MAD, 64 runs (152 atoms): 1,801 to 5,402 s each on 4 vCPUs (AMD EPYC, Intel Xeon).", "r²SCAN relaxation, 128 runs (152 atoms): 85 to 883 s each on 16 vCPUs (AMD EPYC, Intel Xeon).", "HSE06 single point, 4 runs (152 atoms): 352 to 643 s each on 16 vCPUs (AMD EPYC, Intel Xeon)."]}